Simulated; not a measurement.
{"subject": "A step of wet etching: the Si–N bond of SiF₃–NHSiH₃, attacked in water by water, helped by H₂SO₄, with 3 further water molecules", "context": "The cluster is a free molecule that stands for one site of silicon nitride, with no lattice to hold it. The etchant is met in hot sulfuric acid. Clusters and etchants are crossed systematically, so this needn't be a workable etch, and one step's rate isn't a film's etch rate.", "cluster_smiles": "F[Si:1](F)(F)[NH:2][SiH3]", "etchant_smiles": "[OH2:3].OS(O)(=O)=O", "numbered_atoms": "1 is the centre, 2 leaves it, and 3 or an atom like it attacks. Protons on N, O, S and halogens are free to move, so the names are of the starting forms.", "total_charge": 0, "method": {"search": "A learned potential (OrbMol-v2), with a correction for the solvent that we fitted to DFT, searched at random for the complexes, intermediates and saddles, with protons passing directly or by way of the other molecules. It kept only paths on which the named etchant breaks the named bond, though a water may bind the centre too, and which leave the cluster's other bonds whole. So an attack by another of the molecules, on another bond or on a capping group may be faster. Most of that search ran on a quicker network that we taught to copy the potential, which then refined the lowest. All structures are closed shells, so no path by way of radicals, or of the solid's own electrons and holes, was searched.", "structures_and_vibrations": "B3LYP-D4 in PySCF, in a C-PCM continuum of water with SMD's radii (but at least 2 Å for metals), then converged the lowest candidates, followed each saddle downhill to both its ends by relaxations in short steps, and gave the vibrations, by differences of its forces. Its basis is def2-SVP on H to F, and def2-TZVP on heavier atoms without the main groups' f functions, with diffuse functions on N, chalcogens and halogens. Every structure, vibration and energy here is from DFT or beyond. ", "energies": "Final energies are single points by PySCF, in the def2-TZVPD basis with density fitting, in SMD's continuum of water at 25 °C, with SMD18's radii for Br and I and at least 2 Å for each metal. Elements past Kr have def2's scalar-relativistic core potentials, and there is no other relativity, no spin–orbit coupling and no counterpoise correction. The second continuum is C-PCM, with 1.2 times the van der Waals radii (1.32 Å for H, and at least 2.4 Å for metals) and no surface tensions. The values in a vacuum are on the same structures. There most ions with two or more negative charges don't bind their last electrons, which only the basis holds in. CCSD(T) is a composite estimate of its basis limit in a vacuum, with ωB97M-V's solvation energy added: Hartree–Fock in quadruple zeta, MP2's correlation extrapolated from triple and quadruple zeta (both by PySCF), and Psi4's DLPNO-CCSD(T) less its local MP2 in triple zeta, with its normal cut-offs, but for a tight one on pairs and looser ones on triples. The bases are jun-cc-pV(n+d)Z for H, B to F and Al to Cl, cc-pwCVnZ for the d block, and aug-cc-pwCVnZ less its highest diffuse shell for the heavier p block, with core potentials from Cu on. The d block's outer cores and the heavier p block's d shells are correlated, and other cores are frozen. On 14 small reactions of ours, the local approximation was 0.014 eV (0.6% of their mean size) from canonical CCSD(T) on average, and at most 0.04 eV (3%), and bound every complex a little too weakly.", "charges_and_bond_orders": "Charges, Wiberg's bond orders (both in intrinsic atomic orbitals) and frontier levels are ωB97M-V's in SMD. Atoms are numbered by their lines in that point's own structure, and angles are in degrees.", "free_energies": "A free energy adds to each method's energy the zero-point and thermal terms of a rigid rotor and harmonic oscillator, with Grimme's free-rotor entropy for soft modes, at 1 mol/L. Each state is the lowest arrangement that was found for it, with no symmetry number or entropy of conformers, so values are for one bond. Changes of conformer and of hydrogen bonds, the moves of protons away from an intermediate's centre or within the reactants' and products' complexes, and a metal's uptake of water are all taken to be fast.", "barriers_and_rates": "The barrier is the largest rise in free energy along the path, from the separate reactants, their complex, or any intermediate that is reached before that rise's top. B3LYP-D4, with estimated thermal terms, judges which minima off the path are so reached. But where such a minimum seemed deep enough to raise the barrier, and its way in lay within about 30 kJ/mol of that top, ωB97M-V at 25 °C settles it for all methods. Every method's barrier is along the path that is lowest by ωB97M-V, which needn't be its own lowest. Rates are Eyring's, with no tunnelling or recrossing. The continuum is that of pure water at 25 °C at every temperature, which is a rough stand-in for a hot or concentrated bath, and its own entropy is counted in the energy. Bringing molecules together costs a gas's entropy here, so a barrier from the separate reactants probably grows too fast with temperature, by roughly 15 kJ/mol in 100 K, and these rates give no reliable activation energy."}, "known_errors": "These calculations missed their check against measurements, in every method. On 31 measured rates of molecules in water, ωB97M-V's barriers are 13 kJ/mol (17%) off on average, which is over a hundredfold in rate. It orders 49 of 53 clearly different pairs of molecules' rates rightly, but its differences are about as far off as the measured ones are large. Against 19 etch rates of Si, Ge and their compounds, each taken as one site's barrier, it's 27 kJ/mol (30%) off, and orders only 16 of 21 clear pairs rightly, so it doesn't predict selectivities. Its 22 activation energies are 30 kJ/mol (51%) too low on average. No molecule tested an oxidation, fluoride's attack on Si, or any bond of Si or Ge but Si–O, and nothing tested HfO₂, ZrO₂, a low-k film or any III–V compound but AlN. For Si–N bonds, ωB97M-V's barriers are 38 kJ/mol (40%) too low on average against six etch rates of silicon nitride, and they wrongly make it faster than silica in dilute HF. Water's own path also runs in such a bath, so a barrier above water's doesn't mean that this etchant slows the step. In our own tests, three new searches in place of the one, with an earlier and less thorough way of following them up, moved 102 barriers by 4 kJ/mol (6%) on average, 13 of them by over 10, and by at most 26. Converging and vibrating the structures again in a triple-zeta basis on every atom moved 21 smaller cases' barriers by 1.2 kJ/mol (1.4%) on average, and by at most 4. The forces leave out the grid's response. Adding it, on a finer grid, moved 34 structures' free energies by 0.3 kJ/mol on average (0.4% of a typical barrier), and by at most 3.", "separate_reactants": {"about": "The zero of every level is the cluster alone at 1 mol/L, and the etchant together with its waters at 1 mol/L, each in the continuum. That leaves out the coming together of HSO₄⁻ and H₃O⁺ from a dilute bath, whose free energy is +13 kJ/mol by ωB97M-V at 1 mol/L, from three waters round each.", "cluster": {"centre": "Si2", "centre's_charge": 2.09, "centre's_neighbours": [{"atoms": "Si2–N5", "group": "NH(Si), which leaves", "length_ang": 1.665, "bond_order": 0.86, "charge": -1.22, "hydrogen_bonds_accepted": 0}, {"atoms": "Si2–F1", "group": "F", "length_ang": 1.595, "bond_order": 0.65, "charge": -0.57, "hydrogen_bonds_accepted": 0, "angle_from_the_leaving_atom": 115}, {"atoms": "Si2–F3", "group": "F", "length_ang": 1.59, "bond_order": 0.65, "charge": -0.57, "hydrogen_bonds_accepted": 0, "angle_from_the_leaving_atom": 111}, {"atoms": "Si2–F4", "group": "F", "length_ang": 1.592, "bond_order": 0.65, "charge": -0.57, "hydrogen_bonds_accepted": 0, "angle_from_the_leaving_atom": 113}], "highest_filled_eV": -10.574, "lowest_empty_eV": 0.729, "imaginary_modes_counted_as_real_per_cm": ["52i"]}, "etchant_with_its_waters": {"molecules": "HSO₄⁻ + H₃O⁺ + 3 H₂O", "highest_filled_eV": -10.392}}, "mechanism": "associative: the centre takes a new group, and the bond breaks afterwards", "lowest_path_found": [{"point": "the reactants' complex", "molecules": "Si₂H₄NF₃ + HSO₄⁻ + H₃O⁺ + 3 H₂O", "free_energy_at_25_C_kJ_per_mol": {"ωB97M-V": 26.7, "PBE0-D3(BJ)": 27.1, "r²SCAN-D4": 25.0, "LC-ωPBE-D3(BJ)": 27.0, "ωB97M-V in C-PCM": 22.8}, "energy_without_thermal_terms_by_ωB97M-V_kJ_per_mol": -26.6, "centre": "Si2", "centre's_charge": 2.07, "centre's_neighbours": [{"atoms": "Si2–N5", "group": "NH(Si), which leaves", "length_ang": 1.662, "bond_order": 0.87, "charge": -1.22, "hydrogen_bonds_accepted": 0}, {"atoms": "Si2–F1", "group": "F", "length_ang": 1.595, "bond_order": 0.65, "charge": -0.57, "hydrogen_bonds_accepted": 0, "angle_from_the_leaving_atom": 116}, {"atoms": "Si2–F3", "group": "F", "length_ang": 1.593, "bond_order": 0.65, "charge": -0.57, "hydrogen_bonds_accepted": 0, "angle_from_the_leaving_atom": 115}, {"atoms": "Si2–F4", "group": "F", "length_ang": 1.595, "bond_order": 0.65, "charge": -0.57, "hydrogen_bonds_accepted": 0, "angle_from_the_leaving_atom": 110}]}, {"point": "held point 1", "what": "No clearly lower saddle was found for this part, in which Si2–O8 forms, while H27 moves from O12 to O14. So B3LYP-D4 held that bond at a series of lengths, and relaxed each structure from its neighbour, starting from an arrangement that the learned potential had searched for. This is that scan's highest point.", "scan's_lengths_ang": [1.81, 1.95, 2.11, 2.28, 2.44, 2.6], "scan's_B3LYP-D4_energies_above_a_minimum_with_the_bond_whole_kJ_per_mol": [-2.3, 7.8, 11.5, 13.7, 12.2, 11.9], "free_energy_at_25_C_kJ_per_mol": {"ωB97M-V": 30.5, "PBE0-D3(BJ)": 38.7, "r²SCAN-D4": 33.0, "LC-ωPBE-D3(BJ)": 35.2, "ωB97M-V in C-PCM": 32.3}, "energy_without_thermal_terms_by_ωB97M-V_kJ_per_mol": -27.4, "note": "By ωB97M-V, with the thermal terms, it lies under a neighbouring minimum, and so is no barrier from that side.", "centre": "Si2", "centre's_charge": 2.01, "centre's_neighbours": [{"atoms": "Si2–N5", "group": "NH(Si), which leaves", "length_ang": 1.682, "bond_order": 0.85, "charge": -1.2, "hydrogen_bonds_accepted": 0}, {"atoms": "Si2–F1", "group": "F", "length_ang": 1.614, "bond_order": 0.61, "charge": -0.57, "hydrogen_bonds_accepted": 1, "angle_from_the_leaving_atom": 120}, {"atoms": "Si2–F3", "group": "F", "length_ang": 1.603, "bond_order": 0.64, "charge": -0.58, "hydrogen_bonds_accepted": 0, "angle_from_the_leaving_atom": 123}, {"atoms": "Si2–F4", "group": "F", "length_ang": 1.628, "bond_order": 0.59, "charge": -0.6, "hydrogen_bonds_accepted": 0, "angle_from_the_leaving_atom": 101}, {"atoms": "Si2–O8", "group": "O(S)", "length_ang": 2.279, "bond_order": 0.21, "charge": -0.96, "hydrogen_bonds_accepted": 0, "angle_from_the_leaving_atom": 81}]}, {"point": "intermediate 1", "what": "an adduct", "molecules": "Si₂H₄NSO₄F₃²⁻ + 2 H₃O⁺ + 2 H₂O", "free_energy_at_25_C_kJ_per_mol": {"ωB97M-V": 39.0, "PBE0-D3(BJ)": 37.8, "r²SCAN-D4": 31.2, "LC-ωPBE-D3(BJ)": 35.6, "ωB97M-V in C-PCM": 51.6}, "energy_without_thermal_terms_by_ωB97M-V_kJ_per_mol": -29.7, "centre": "Si2", "centre's_charge": 1.96, "centre's_neighbours": [{"atoms": "Si2–N5", "group": "NH(Si), which leaves", "length_ang": 1.735, "bond_order": 0.74, "charge": -1.18, "hydrogen_bonds_accepted": 1}, {"atoms": "Si2–F1", "group": "F", "length_ang": 1.734, "bond_order": 0.46, "charge": -0.61, "hydrogen_bonds_accepted": 1, "angle_from_the_leaving_atom": 91}, {"atoms": "Si2–F3", "group": "F", "length_ang": 1.685, "bond_order": 0.51, "charge": -0.63, "hydrogen_bonds_accepted": 0, "angle_from_the_leaving_atom": 91}, {"atoms": "Si2–F4", "group": "F", "length_ang": 1.633, "bond_order": 0.61, "charge": -0.59, "hydrogen_bonds_accepted": 0, "angle_from_the_leaving_atom": 123}, {"atoms": "Si2–O8", "group": "O(S)", "length_ang": 1.708, "bond_order": 0.61, "charge": -0.94, "hydrogen_bonds_accepted": 0, "angle_from_the_leaving_atom": 122}]}, {"point": "saddle 1", "what": "Between the two ends of its descents, H29 moves from O15 to N5.", "unstable_mode_per_cm": "688i", "that_mode_mostly_changes": ["N5–H29", "O15–H29"], "free_energy_at_25_C_kJ_per_mol": {"ωB97M-V": 39.3, "PBE0-D3(BJ)": 35.9, "r²SCAN-D4": 27.4, "LC-ωPBE-D3(BJ)": 34.6, "ωB97M-V in C-PCM": 47.1}, "energy_without_thermal_terms_by_ωB97M-V_kJ_per_mol": -22.4, "centre": "Si2", "centre's_charge": 1.98, "centre's_neighbours": [{"atoms": "Si2–N5", "group": "NH(Si), which leaves", "length_ang": 1.782, "bond_order": 0.65, "charge": -1.1, "hydrogen_bonds_accepted": 1}, {"atoms": "Si2–F1", "group": "F", "length_ang": 1.708, "bond_order": 0.49, "charge": -0.61, "hydrogen_bonds_accepted": 1, "angle_from_the_leaving_atom": 90}, {"atoms": "Si2–F3", "group": "F", "length_ang": 1.684, "bond_order": 0.51, "charge": -0.62, "hydrogen_bonds_accepted": 0, "angle_from_the_leaving_atom": 90}, {"atoms": "Si2–F4", "group": "F", "length_ang": 1.629, "bond_order": 0.62, "charge": -0.59, "hydrogen_bonds_accepted": 0, "angle_from_the_leaving_atom": 120}, {"atoms": "Si2–O8", "group": "O(S)", "length_ang": 1.692, "bond_order": 0.64, "charge": -0.94, "hydrogen_bonds_accepted": 0, "angle_from_the_leaving_atom": 122}], "other_changing_bonds": [{"atoms": "N5–H29", "length_ang": 1.388, "bond_order": 0.34}, {"atoms": "O15–H29", "length_ang": 1.153, "bond_order": 0.48}]}, {"point": "intermediate 2", "what": "an adduct", "molecules": "Si₂H₅NSO₄F₃⁻ + H₃O⁺ + 3 H₂O", "free_energy_at_25_C_kJ_per_mol": {"ωB97M-V": -5.9, "PBE0-D3(BJ)": -4.1, "r²SCAN-D4": -7.7, "LC-ωPBE-D3(BJ)": -10.7, "ωB97M-V in C-PCM": -5.7}, "energy_without_thermal_terms_by_ωB97M-V_kJ_per_mol": -70.6, "centre": "Si2", "centre's_charge": 2.01, "centre's_neighbours": [{"atoms": "Si2–N5", "group": "NH₂(Si), which leaves", "length_ang": 1.932, "bond_order": 0.47, "charge": -0.95, "hydrogen_bonds_accepted": 0}, {"atoms": "Si2–F1", "group": "F", "length_ang": 1.626, "bond_order": 0.61, "charge": -0.59, "hydrogen_bonds_accepted": 0, "angle_from_the_leaving_atom": 88}, {"atoms": "Si2–F3", "group": "F", "length_ang": 1.625, "bond_order": 0.61, "charge": -0.59, "hydrogen_bonds_accepted": 0, "angle_from_the_leaving_atom": 88}, {"atoms": "Si2–F4", "group": "F", "length_ang": 1.655, "bond_order": 0.57, "charge": -0.61, "hydrogen_bonds_accepted": 0, "angle_from_the_leaving_atom": 179}, {"atoms": "Si2–O10", "group": "O(S)", "length_ang": 1.678, "bond_order": 0.64, "charge": -0.95, "hydrogen_bonds_accepted": 0, "angle_from_the_leaving_atom": 86}]}, {"point": "saddle 2", "what": "Between the two ends of its descents, Si2–O14 forms and H24 moves from O13 to O15.", "unstable_mode_per_cm": "60i", "that_mode_mostly_changes": ["Si2–O14"], "free_energy_at_25_C_kJ_per_mol": {"ωB97M-V": 15.8, "PBE0-D3(BJ)": 20.6, "r²SCAN-D4": 13.0, "LC-ωPBE-D3(BJ)": 11.8, "ωB97M-V in C-PCM": 19.6}, "energy_without_thermal_terms_by_ωB97M-V_kJ_per_mol": -49.2, "centre": "Si2", "centre's_charge": 2.0, "centre's_neighbours": [{"atoms": "Si2–N5", "group": "NH₂(Si), which leaves", "length_ang": 1.925, "bond_order": 0.47, "charge": -0.94, "hydrogen_bonds_accepted": 0}, {"atoms": "Si2–F1", "group": "F", "length_ang": 1.65, "bond_order": 0.58, "charge": -0.61, "hydrogen_bonds_accepted": 0, "angle_from_the_leaving_atom": 170}, {"atoms": "Si2–F3", "group": "F", "length_ang": 1.619, "bond_order": 0.6, "charge": -0.59, "hydrogen_bonds_accepted": 0, "angle_from_the_leaving_atom": 93}, {"atoms": "Si2–F4", "group": "F", "length_ang": 1.636, "bond_order": 0.6, "charge": -0.6, "hydrogen_bonds_accepted": 0, "angle_from_the_leaving_atom": 86}, {"atoms": "Si2–O12", "group": "O(S)", "length_ang": 1.7, "bond_order": 0.61, "charge": -0.95, "hydrogen_bonds_accepted": 0, "angle_from_the_leaving_atom": 84}, {"atoms": "Si2–O14", "group": "OH₂", "length_ang": 2.991, "bond_order": 0.05, "charge": -0.71, "hydrogen_bonds_accepted": 1, "angle_from_the_leaving_atom": 74}], "other_changing_bonds": [{"atoms": "O13–H24", "length_ang": 1.057, "bond_order": 0.59}, {"atoms": "O15–H24", "length_ang": 1.444, "bond_order": 0.24}]}, {"point": "intermediate 3", "what": "an adduct", "molecules": "Si₂H₇NSO₅F₃⁻ + H₃O⁺ + 2 H₂O", "free_energy_at_25_C_kJ_per_mol": {"ωB97M-V": -22.7, "PBE0-D3(BJ)": -14.3, "r²SCAN-D4": -22.6, "LC-ωPBE-D3(BJ)": -27.3, "ωB97M-V in C-PCM": -21.0}, "energy_without_thermal_terms_by_ωB97M-V_kJ_per_mol": -101.2, "centre": "Si2", "centre's_charge": 1.94, "centre's_neighbours": [{"atoms": "Si2–N5", "group": "NH₂(Si), which leaves", "length_ang": 1.936, "bond_order": 0.46, "charge": -0.94, "hydrogen_bonds_accepted": 0}, {"atoms": "Si2–F1", "group": "F", "length_ang": 1.689, "bond_order": 0.51, "charge": -0.59, "hydrogen_bonds_accepted": 1, "angle_from_the_leaving_atom": 89}, {"atoms": "Si2–F3", "group": "F", "length_ang": 1.667, "bond_order": 0.54, "charge": -0.63, "hydrogen_bonds_accepted": 0, "angle_from_the_leaving_atom": 87}, {"atoms": "Si2–F4", "group": "F", "length_ang": 1.659, "bond_order": 0.56, "charge": -0.62, "hydrogen_bonds_accepted": 0, "angle_from_the_leaving_atom": 177}, {"atoms": "Si2–O7", "group": "OH₂", "length_ang": 1.889, "bond_order": 0.4, "charge": -0.69, "hydrogen_bonds_accepted": 0, "angle_from_the_leaving_atom": 87}, {"atoms": "Si2–O12", "group": "O(S)", "length_ang": 1.777, "bond_order": 0.51, "charge": -0.95, "hydrogen_bonds_accepted": 0, "angle_from_the_leaving_atom": 87}]}, {"point": "saddle 3", "what": "Between the two ends of its descents, Si2–O12 breaks and H21 moves from O7 to O8.", "unstable_mode_per_cm": "70i", "that_mode_mostly_changes": ["Si2–O12"], "free_energy_at_25_C_kJ_per_mol": {"ωB97M-V": 9.2, "PBE0-D3(BJ)": 17.2, "r²SCAN-D4": 7.8, "LC-ωPBE-D3(BJ)": 8.9, "ωB97M-V in C-PCM": 10.9}, "energy_without_thermal_terms_by_ωB97M-V_kJ_per_mol": -62.9, "centre": "Si2", "centre's_charge": 1.95, "centre's_neighbours": [{"atoms": "Si2–N5", "group": "NH₂(Si), which leaves", "length_ang": 1.931, "bond_order": 0.47, "charge": -0.93, "hydrogen_bonds_accepted": 0}, {"atoms": "Si2–F1", "group": "F", "length_ang": 1.673, "bond_order": 0.54, "charge": -0.59, "hydrogen_bonds_accepted": 1, "angle_from_the_leaving_atom": 170}, {"atoms": "Si2–F3", "group": "F", "length_ang": 1.66, "bond_order": 0.55, "charge": -0.6, "hydrogen_bonds_accepted": 0, "angle_from_the_leaving_atom": 87}, {"atoms": "Si2–F4", "group": "F", "length_ang": 1.642, "bond_order": 0.57, "charge": -0.61, "hydrogen_bonds_accepted": 0, "angle_from_the_leaving_atom": 93}, {"atoms": "Si2–O7", "group": "OH", "length_ang": 1.696, "bond_order": 0.65, "charge": -0.88, "hydrogen_bonds_accepted": 1, "angle_from_the_leaving_atom": 87}, {"atoms": "Si2–O12", "group": "O(S)", "length_ang": 2.345, "bond_order": 0.2, "charge": -0.98, "hydrogen_bonds_accepted": 0, "angle_from_the_leaving_atom": 84}], "other_changing_bonds": [{"atoms": "O7–H21", "length_ang": 1.548, "bond_order": 0.17}, {"atoms": "O8–H21", "length_ang": 1.026, "bond_order": 0.66}]}, {"point": "intermediate 4", "what": "an adduct", "molecules": "Si₂H₆NOF₃ + HSO₄⁻ + H₃O⁺ + 2 H₂O", "free_energy_at_25_C_kJ_per_mol": {"ωB97M-V": -15.6, "PBE0-D3(BJ)": -12.5, "r²SCAN-D4": -18.1, "LC-ωPBE-D3(BJ)": -18.0, "ωB97M-V in C-PCM": -11.3}, "energy_without_thermal_terms_by_ωB97M-V_kJ_per_mol": -83.4, "centre": "Si2", "centre's_charge": 2.0, "centre's_neighbours": [{"atoms": "Si2–N5", "group": "NH₂(Si), which leaves", "length_ang": 1.938, "bond_order": 0.46, "charge": -0.95, "hydrogen_bonds_accepted": 0}, {"atoms": "Si2–F1", "group": "F", "length_ang": 1.687, "bond_order": 0.53, "charge": -0.6, "hydrogen_bonds_accepted": 1, "angle_from_the_leaving_atom": 178}, {"atoms": "Si2–F3", "group": "F", "length_ang": 1.626, "bond_order": 0.6, "charge": -0.59, "hydrogen_bonds_accepted": 0, "angle_from_the_leaving_atom": 88}, {"atoms": "Si2–F4", "group": "F", "length_ang": 1.625, "bond_order": 0.6, "charge": -0.59, "hydrogen_bonds_accepted": 0, "angle_from_the_leaving_atom": 88}, {"atoms": "Si2–O7", "group": "OH", "length_ang": 1.65, "bond_order": 0.72, "charge": -0.88, "hydrogen_bonds_accepted": 1, "angle_from_the_leaving_atom": 88}]}, {"point": "held point 2", "what": "No clearly lower saddle was found for this part, in which Si2–N5 breaks. So B3LYP-D4 held that bond at a series of lengths, and relaxed each structure from its neighbour, starting from an arrangement that the learned potential had searched for. This is that scan's highest point.", "scan's_lengths_ang": [1.95, 2.09, 2.24, 2.41, 2.57, 2.73, 2.9, 3.06, 3.22, 3.38, 3.54], "scan's_B3LYP-D4_energies_above_a_minimum_with_the_bond_whole_kJ_per_mol": [8.6, 10.9, 19.3, 26.4, 31.5, 35.5, 38.3, 40.6, 42.6, 44.3, 45.6], "free_energy_at_25_C_kJ_per_mol": {"ωB97M-V": 14.9, "PBE0-D3(BJ)": 16.2, "r²SCAN-D4": 10.4, "LC-ωPBE-D3(BJ)": 18.5, "ωB97M-V in C-PCM": 13.1}, "energy_without_thermal_terms_by_ωB97M-V_kJ_per_mol": -38.3, "centre": "Si2", "centre's_charge": 2.13, "centre's_neighbours": [{"atoms": "Si2–N5", "group": "NH₂(Si), which leaves", "length_ang": 3.537, "bond_order": 0, "charge": -1.04, "hydrogen_bonds_accepted": 0}, {"atoms": "Si2–F1", "group": "F", "length_ang": 1.591, "bond_order": 0.64, "charge": -0.56, "hydrogen_bonds_accepted": 1, "angle_from_the_leaving_atom": 71}, {"atoms": "Si2–F3", "group": "F", "length_ang": 1.588, "bond_order": 0.66, "charge": -0.57, "hydrogen_bonds_accepted": 0, "angle_from_the_leaving_atom": 171}, {"atoms": "Si2–F4", "group": "F", "length_ang": 1.584, "bond_order": 0.66, "charge": -0.56, "hydrogen_bonds_accepted": 0, "angle_from_the_leaving_atom": 68}, {"atoms": "Si2–O7", "group": "OH", "length_ang": 1.587, "bond_order": 0.84, "charge": -0.91, "hydrogen_bonds_accepted": 1, "angle_from_the_leaving_atom": 81}]}, {"point": "the products' complex", "molecules": "SiH₅O₃F₃ + HSO₄⁻ + SiH₆N⁺ + H₂O", "free_energy_at_25_C_kJ_per_mol": {"ωB97M-V": -39.5, "PBE0-D3(BJ)": -25.7, "r²SCAN-D4": -38.2, "LC-ωPBE-D3(BJ)": -39.3, "ωB97M-V in C-PCM": -40.1}, "energy_without_thermal_terms_by_ωB97M-V_kJ_per_mol": -111.9, "centre": "Si2", "centre's_charge": 1.97, "centre's_neighbours": [{"atoms": "Si2–N5", "group": "NH₃(Si), which leaves", "length_ang": 4.236, "bond_order": 0, "charge": -0.79, "hydrogen_bonds_accepted": 0}, {"atoms": "Si2–F1", "group": "F", "length_ang": 1.665, "bond_order": 0.55, "charge": -0.63, "hydrogen_bonds_accepted": 0}, {"atoms": "Si2–F3", "group": "F", "length_ang": 1.666, "bond_order": 0.52, "charge": -0.62, "hydrogen_bonds_accepted": 0}, {"atoms": "Si2–F4", "group": "F", "length_ang": 1.672, "bond_order": 0.53, "charge": -0.63, "hydrogen_bonds_accepted": 0}, {"atoms": "Si2–O7", "group": "OH₂", "length_ang": 1.925, "bond_order": 0.38, "charge": -0.7, "hydrogen_bonds_accepted": 0}, {"atoms": "Si2–O13", "group": "OH", "length_ang": 1.722, "bond_order": 0.6, "charge": -0.86, "hydrogen_bonds_accepted": 1}, {"atoms": "Si2–O14", "group": "OH₂", "length_ang": 1.892, "bond_order": 0.41, "charge": -0.68, "hydrogen_bonds_accepted": 0}]}], "barrier": {"at_25_C_kJ_per_mol": {"ωB97M-V": 48.2, "PBE0-D3(BJ)": 38.7, "r²SCAN-D4": 42.7, "LC-ωPBE-D3(BJ)": 51.7, "ωB97M-V in C-PCM": 51.6}, "range_over_the_methods_kJ_per_mol": 13.0, "that_range_as_percent_of_ωB97M-V's_barrier": 27, "by_ωB97M-V_it_runs": "from intermediate 5, a side well that is reached more easily than that top, to held point 2", "its_parts_by_ωB97M-V_kJ_per_mol": {"energy_in_a_vacuum": 11.4, "the_continuum": 62.2, "zero_point_energy": -17.3, "thermal_enthalpy": 5.1, "minus_T_times_entropy": -13.3}, "the_same_rise_by_the_structures'_B3LYP-D4_kJ_per_mol": 37.0}, "rates": [{"celsius": 25, "barrier_by_ωB97M-V_kJ_per_mol": 48.2, "log10_of_the_rate_per_second_with_1_mol_per_L_of_etchant_with_its_parts_together": {"ωB97M-V": 4.4, "PBE0-D3(BJ)": 6.0, "r²SCAN-D4": 5.3, "LC-ωPBE-D3(BJ)": 3.7, "ωB97M-V in C-PCM": 3.8}}, {"celsius": 80, "barrier_by_ωB97M-V_kJ_per_mol": 50.7, "log10_of_the_rate_per_second_with_1_mol_per_L_of_etchant_with_its_parts_together": {"ωB97M-V": 5.4, "PBE0-D3(BJ)": 5.6, "r²SCAN-D4": 6.5, "LC-ωPBE-D3(BJ)": 5.5, "ωB97M-V in C-PCM": 3.6}}, {"celsius": 160, "barrier_by_ωB97M-V_kJ_per_mol": 67.1, "log10_of_the_rate_per_second_with_1_mol_per_L_of_etchant_with_its_parts_together": {"ωB97M-V": 4.9, "PBE0-D3(BJ)": 5.1, "r²SCAN-D4": 5.9, "LC-ωPBE-D3(BJ)": 5.4, "ωB97M-V in C-PCM": 3.4}}], "other_minima": [{"point": "intermediate 5", "what": "an adduct", "molecules": "Si₂H₉NO₂F₃⁺ + HSO₄⁻ + 2 H₂O", "free_energy_at_25_C_kJ_per_mol": {"ωB97M-V": -33.2, "PBE0-D3(BJ)": -21.9, "r²SCAN-D4": -32.3, "LC-ωPBE-D3(BJ)": -33.3, "ωB97M-V in C-PCM": -34.6}, "energy_without_thermal_terms_by_ωB97M-V_kJ_per_mol": -112.0, "centre": "Si2", "centre's_charge": 1.95, "centre's_neighbours": [{"atoms": "Si2–N5", "group": "NH₂(Si), which leaves", "length_ang": 1.925, "bond_order": 0.47, "charge": -0.93, "hydrogen_bonds_accepted": 0}, {"atoms": "Si2–F1", "group": "F", "length_ang": 1.662, "bond_order": 0.54, "charge": -0.63, "hydrogen_bonds_accepted": 0, "angle_from_the_leaving_atom": 90}, {"atoms": "Si2–F3", "group": "F", "length_ang": 1.671, "bond_order": 0.52, "charge": -0.62, "hydrogen_bonds_accepted": 0, "angle_from_the_leaving_atom": 91}, {"atoms": "Si2–F4", "group": "F", "length_ang": 1.662, "bond_order": 0.55, "charge": -0.62, "hydrogen_bonds_accepted": 0, "angle_from_the_leaving_atom": 91}, {"atoms": "Si2–O13", "group": "OH₂", "length_ang": 1.864, "bond_order": 0.42, "charge": -0.71, "hydrogen_bonds_accepted": 0, "angle_from_the_leaving_atom": 87}, {"atoms": "Si2–O14", "group": "OH₂", "length_ang": 1.827, "bond_order": 0.47, "charge": -0.69, "hydrogen_bonds_accepted": 0, "angle_from_the_leaving_atom": 177}]}, {"point": "intermediate 6", "what": "an adduct", "molecules": "Si₂H₈NO₂F₃ + HSO₄⁻ + H₃O⁺ + H₂O", "free_energy_at_25_C_kJ_per_mol": {"ωB97M-V": -13.1, "PBE0-D3(BJ)": -5.7, "r²SCAN-D4": -16.2, "LC-ωPBE-D3(BJ)": -17.3, "ωB97M-V in C-PCM": -7.2}, "energy_without_thermal_terms_by_ωB97M-V_kJ_per_mol": -84.1, "centre": "Si2", "centre's_charge": 1.94, "centre's_neighbours": [{"atoms": "Si2–N5", "group": "NH₂(Si), which leaves", "length_ang": 1.964, "bond_order": 0.44, "charge": -0.93, "hydrogen_bonds_accepted": 0}, {"atoms": "Si2–F1", "group": "F", "length_ang": 1.672, "bond_order": 0.52, "charge": -0.64, "hydrogen_bonds_accepted": 0, "angle_from_the_leaving_atom": 88}, {"atoms": "Si2–F3", "group": "F", "length_ang": 1.688, "bond_order": 0.5, "charge": -0.63, "hydrogen_bonds_accepted": 0, "angle_from_the_leaving_atom": 89}, {"atoms": "Si2–F4", "group": "F", "length_ang": 1.678, "bond_order": 0.53, "charge": -0.64, "hydrogen_bonds_accepted": 0, "angle_from_the_leaving_atom": 88}, {"atoms": "Si2–O13", "group": "OH", "length_ang": 1.737, "bond_order": 0.58, "charge": -0.84, "hydrogen_bonds_accepted": 1, "angle_from_the_leaving_atom": 176}, {"atoms": "Si2–O14", "group": "OH₂", "length_ang": 1.89, "bond_order": 0.4, "charge": -0.71, "hydrogen_bonds_accepted": 0, "angle_from_the_leaving_atom": 85}]}], "ways_into_side_wells": [{"from": "intermediate 4", "to": "intermediate 6", "point": "saddle 4", "what": "Between the two ends of its descents, Si2–O7 forms and H27 moves from O14 to O15.", "unstable_mode_per_cm": "57i", "that_mode_mostly_changes": ["Si2–O7"], "free_energy_at_25_C_kJ_per_mol": {"ωB97M-V": 10.4, "PBE0-D3(BJ)": 14.3, "r²SCAN-D4": 6.4, "LC-ωPBE-D3(BJ)": 8.0, "ωB97M-V in C-PCM": 12.5}, "energy_without_thermal_terms_by_ωB97M-V_kJ_per_mol": -60.1, "centre": "Si2", "centre's_charge": 1.99, "centre's_neighbours": [{"atoms": "Si2–N5", "group": "NH₂(Si), which leaves", "length_ang": 1.929, "bond_order": 0.47, "charge": -0.94, "hydrogen_bonds_accepted": 0}, {"atoms": "Si2–F1", "group": "F", "length_ang": 1.648, "bond_order": 0.57, "charge": -0.59, "hydrogen_bonds_accepted": 0, "angle_from_the_leaving_atom": 87}, {"atoms": "Si2–F3", "group": "F", "length_ang": 1.664, "bond_order": 0.57, "charge": -0.62, "hydrogen_bonds_accepted": 0, "angle_from_the_leaving_atom": 170}, {"atoms": "Si2–F4", "group": "F", "length_ang": 1.628, "bond_order": 0.59, "charge": -0.6, "hydrogen_bonds_accepted": 0, "angle_from_the_leaving_atom": 93}, {"atoms": "Si2–O7", "group": "OH₂", "length_ang": 2.759, "bond_order": 0.08, "charge": -0.69, "hydrogen_bonds_accepted": 1, "angle_from_the_leaving_atom": 88}, {"atoms": "Si2–O13", "group": "OH", "length_ang": 1.686, "bond_order": 0.67, "charge": -0.87, "hydrogen_bonds_accepted": 1, "angle_from_the_leaving_atom": 86}], "other_changing_bonds": [{"atoms": "O14–H27", "length_ang": 1.061, "bond_order": 0.59}, {"atoms": "O15–H27", "length_ang": 1.437, "bond_order": 0.24}]}, {"from": "intermediate 6", "to": "intermediate 5", "point": "saddle 5", "what": "Between the two ends of its descents, H23 moves from O7 to O10 and H24 moves from O8 to O13.", "unstable_mode_per_cm": "616i", "that_mode_mostly_changes": ["O13–H24", "O8–H24"], "free_energy_at_25_C_kJ_per_mol": {"ωB97M-V": -15.3, "PBE0-D3(BJ)": -11.1, "r²SCAN-D4": -22.8, "LC-ωPBE-D3(BJ)": -22.1, "ωB97M-V in C-PCM": -9.1}, "energy_without_thermal_terms_by_ωB97M-V_kJ_per_mol": -80.1, "note": "By ωB97M-V, with the thermal terms, it lies under a neighbouring minimum, and so is no barrier from that side.", "centre": "Si2", "centre's_charge": 1.95, "centre's_neighbours": [{"atoms": "Si2–N5", "group": "NH₂(Si), which leaves", "length_ang": 1.948, "bond_order": 0.45, "charge": -0.93, "hydrogen_bonds_accepted": 0}, {"atoms": "Si2–F1", "group": "F", "length_ang": 1.674, "bond_order": 0.51, "charge": -0.62, "hydrogen_bonds_accepted": 0, "angle_from_the_leaving_atom": 90}, {"atoms": "Si2–F3", "group": "F", "length_ang": 1.675, "bond_order": 0.53, "charge": -0.64, "hydrogen_bonds_accepted": 0, "angle_from_the_leaving_atom": 89}, {"atoms": "Si2–F4", "group": "F", "length_ang": 1.673, "bond_order": 0.54, "charge": -0.63, "hydrogen_bonds_accepted": 0, "angle_from_the_leaving_atom": 89}, {"atoms": "Si2–O13", "group": "OH", "length_ang": 1.772, "bond_order": 0.53, "charge": -0.78, "hydrogen_bonds_accepted": 1, "angle_from_the_leaving_atom": 177}, {"atoms": "Si2–O14", "group": "OH₂", "length_ang": 1.867, "bond_order": 0.41, "charge": -0.71, "hydrogen_bonds_accepted": 0, "angle_from_the_leaving_atom": 86}], "other_changing_bonds": [{"atoms": "O7–H23", "length_ang": 1.066, "bond_order": 0.57}, {"atoms": "O8–H24", "length_ang": 1.184, "bond_order": 0.45}, {"atoms": "O10–H23", "length_ang": 1.409, "bond_order": 0.25}, {"atoms": "O13–H24", "length_ang": 1.228, "bond_order": 0.39}]}], "net_reaction": {"about": "That bond's reaction with the neutral reagent, between separate molecules in the continuum with no explicit water, each at 1 mol/L but for water, which is pure. Against eight measured equilibria, ωB97M-V's net reactions are 28 kJ/mol (109%) too favourable for the four in which HF replaces a borate's OH, and 6 (47%) off on average for the rest.", "smiles": "F[Si](F)(F)N[SiH3] + O >> N[SiH3] + O[Si](F)(F)F", "free_energy_at_25_C_kJ_per_mol": {"ωB97M-V": -30.4, "PBE0-D3(BJ)": -28.5, "r²SCAN-D4": -34.3, "LC-ωPBE-D3(BJ)": -26.5, "CCSD(T)": -30.7, "ωB97M-V in C-PCM": -35.9}, "energy_without_thermal_terms_by_ωB97M-V_kJ_per_mol": -14.7}, "other_saddles_or_held_points": {"about": "These are the structures' own B3LYP-D4 energies, with no thermal terms, above the reactants' complex. None is on the paths above.", "list": [{"between": ["intermediate 4", "an adduct"], "is_a_saddle": true, "energy_kJ_per_mol": -16.7, "changing_bonds_ang": ["N–H 1.33", "O–H 1.20"]}, {"between": ["intermediate 5", "an adduct"], "is_a_saddle": true, "energy_kJ_per_mol": -12.3, "changing_bonds_ang": ["Si–O 3.06"]}, {"between": ["an adduct", "an adduct"], "is_a_saddle": true, "energy_kJ_per_mol": -10.0, "changing_bonds_ang": ["N–H 1.31", "O–H 1.21"]}, {"between": ["the reactants' complex", "an adduct"], "is_a_saddle": true, "energy_kJ_per_mol": 10.2, "changing_bonds_ang": ["Si–O 2.30"]}]}, "starts_in_the_search": 8775, "doubts": ["Some of these results are doubtful; see the notes after them."], "series": ["Si–NHSiH₃, with NH₂ or F on the centre, in which what changes is the number of F groups on the centre", "Si–NHSiH₃, with OH or F on the centre, in which what changes is the number of F groups on the centre", "SiF–NHSiH₃, with F or NHSiH₃ on the centre, in which what changes is the number of NHSiH₃ groups on the centre", "SiF₃ bound to N, in which what changes is the group that leaves", "SiF₃ bound to SiH₃ through a bridge, in which what changes is the bridge", "SiF₃–NHSiH₃ with each etchant"], "structures_ang": {"the separate cluster": ["F -2.493 -0.786 0.443", "Si -0.960 -1.150 0.191", "F -0.866 -1.523 -1.352", "F -0.737 -2.488 1.025", "N 0.131 0.044 0.590", "Si 0.981 1.204 -0.412", "H 0.312 0.137 1.595", "H 0.671 2.580 0.040", "H 0.517 0.998 -1.800", "H 2.444 0.985 -0.320"], "the reactants' complex": ["F -2.476 0.484 1.841", "Si -2.818 1.095 0.408", "F -2.752 2.673 0.619", "F -4.356 0.746 0.168", "N -1.908 0.526 -0.861", "Si -2.326 -0.510 -2.208", "O 0.704 -0.318 2.496", "O 1.016 1.111 -1.168", "S 1.744 -0.119 -1.459", "O 2.113 0.079 -3.011", "O 3.010 -0.243 -0.747", "O 0.916 -1.317 -1.383", "O 3.178 -0.766 1.981", "O 0.286 1.950 1.369", "O -0.330 -2.097 0.973", "H -0.910 0.778 -0.849", "H -1.450 -0.149 -3.344", "H -2.152 -1.946 -1.886", "H -3.747 -0.273 -2.552", "H 1.709 -0.486 2.359", "H 0.224 -1.018 1.913", "H 0.675 1.812 0.478", "H 2.614 -0.687 -3.351", "H 3.205 -0.577 1.015", "H 3.790 -0.132 2.387", "H 0.515 0.604 2.087", "H 0.776 2.690 1.761", "H -1.293 -2.044 0.870", "H 0.043 -1.864 0.093"], "held point 1": ["F 1.253 -2.361 0.126", "Si 0.963 -2.358 1.713", "F -0.539 -2.845 1.989", "F 1.721 -3.751 2.081", "N 1.770 -1.270 2.710", "Si 1.767 0.469 2.879", "O 0.062 2.060 -1.311", "O -0.098 -0.444 1.075", "S -1.497 0.033 1.117", "O -2.152 -0.158 2.388", "O -1.533 1.422 0.631", "O -2.304 -0.842 0.099", "O 1.213 -0.209 -1.785", "O -1.513 -0.672 -2.310", "O -1.717 2.019 -3.202", "H 2.018 -0.291 -2.319", "H 2.106 1.177 1.624", "H 0.505 1.009 3.430", "H 2.847 0.738 3.864", "H 2.473 -1.730 3.294", "H -0.521 1.849 -0.503", "H -0.532 -0.655 -2.287", "H -1.751 0.205 -2.679", "H 0.613 1.220 -1.486", "H 1.330 -0.794 -1.014", "H -0.591 2.135 -2.088", "H -1.965 -0.752 -0.885", "H -1.433 2.220 -4.109", "H -2.496 2.576 -3.042"], "intermediate 1": ["F 1.373 -0.163 2.059", "Si -0.226 -0.797 1.835", "F -1.800 -1.369 1.648", "F -0.326 -0.998 3.453", "N 0.386 -2.010 0.756", "Si -0.535 -3.377 0.170", "O 1.112 3.351 -0.066", "O -0.635 0.766 1.284", "S -1.951 1.448 0.743", "O -2.957 1.397 1.780", "O -1.507 2.799 0.406", "O -2.348 0.690 -0.463", "O 2.365 1.200 0.056", "O -0.884 0.593 -2.507", "O 1.197 -0.518 -1.568", "H 2.071 0.749 0.896", "H 0.423 -4.234 -0.574", "H -1.146 -4.189 1.251", "H -1.599 -2.933 -0.760", "H 1.390 -2.181 0.839", "H 0.149 3.168 0.075", "H -0.006 0.145 -2.188", "H -0.671 1.491 -2.820", "H 1.835 2.121 -0.011", "H 2.027 0.601 -0.679", "H 1.180 3.760 -0.944", "H -1.500 0.677 -1.670", "H 1.708 -1.083 -2.171", "H 0.873 -1.103 -0.831"], "saddle 1": ["F 1.486 0.098 1.947", "Si -0.080 -0.579 1.865", "F -1.626 -1.239 1.771", "F -0.065 -0.788 3.480", "N 0.545 -1.853 0.787", "Si -0.385 -3.351 0.515", "O 0.452 2.866 -1.208", "O -0.595 0.920 1.271", "S -1.990 1.530 0.816", "O -2.885 1.511 1.952", "O -1.601 2.890 0.409", "O -2.442 0.728 -0.321", "O 2.367 2.027 0.203", "O -0.623 0.746 -2.351", "O 1.194 -0.873 -1.463", "H 2.059 1.328 0.820", "H 0.547 -4.272 -0.178", "H -0.826 -3.967 1.785", "H -1.531 -3.054 -0.366", "H 1.521 -2.063 1.028", "H 1.259 2.507 -0.643", "H 0.467 -0.289 -1.867", "H -1.404 0.678 -1.746", "H 0.149 2.118 -1.808", "H 3.066 1.616 -0.330", "H -0.321 2.991 -0.564", "H -0.953 0.685 -3.261", "H 1.370 -1.599 -2.087", "H 0.845 -1.310 -0.454"], "intermediate 2": ["F -0.912 -2.074 -1.327", "Si -0.697 -1.984 0.282", "F -1.671 -2.864 1.240", "F 0.446 -3.180 0.247", "N -2.044 -0.599 0.306", "Si -2.117 0.469 1.773", "O 1.505 2.540 0.418", "O 1.888 0.485 2.184", "S 1.740 -0.886 1.706", "O 0.317 -0.828 0.952", "O 2.720 -1.242 0.684", "O 1.606 -1.864 2.766", "O -1.595 1.119 -1.992", "O 0.992 1.492 -1.843", "O 2.256 -0.719 -1.962", "H -2.959 -1.038 0.142", "H -3.513 0.945 1.870", "H -1.193 1.592 1.546", "H -1.758 -0.337 2.953", "H 2.317 3.069 0.380", "H 1.682 1.828 1.081", "H -1.901 0.010 -0.527", "H -0.005 1.345 -1.906", "H -1.857 0.693 -2.825", "H -2.088 1.956 -1.967", "H 1.205 1.911 -0.921", "H 1.471 0.579 -1.904", "H 1.723 -1.443 -2.327", "H 2.443 -0.973 -1.027"], "saddle 2": ["F -0.068 -2.982 0.073", "Si -0.351 -1.793 -1.035", "F -1.660 -2.454 -1.723", "F 0.945 -2.282 -1.904", "N -0.398 -0.260 -2.198", "Si -1.790 0.902 -2.012", "O 2.175 -1.218 2.130", "O -2.024 0.522 1.836", "S -1.556 -0.839 1.574", "O -2.631 -1.794 1.390", "O -0.535 -1.272 2.523", "O -0.830 -0.679 0.156", "O 1.478 2.273 0.034", "O 2.026 -0.142 -0.284", "O -0.208 2.531 1.862", "H -0.328 -0.590 -3.169", "H -2.982 0.138 -1.610", "H -1.391 1.918 -1.026", "H -1.980 1.508 -3.347", "H 1.209 -1.282 2.313", "H 2.492 -2.135 2.118", "H 0.484 0.248 -2.038", "H 1.718 1.253 -0.117", "H 0.756 2.360 0.801", "H 1.090 2.623 -0.787", "H 2.159 -0.569 0.613", "H 2.846 -0.289 -0.781", "H -0.872 1.794 1.876", "H 0.229 2.508 2.728"], "intermediate 3": ["F -2.032 0.153 0.318", "Si -0.981 -0.758 1.277", "F -2.134 -1.102 2.430", "F -1.279 -2.175 0.467", "N -0.583 0.849 2.281", "Si 0.719 1.990 1.730", "O 0.280 -1.625 2.385", "O 2.425 -0.050 -0.979", "S 1.565 -1.097 -0.433", "O 1.038 -1.990 -1.461", "O 2.203 -1.842 0.668", "O 0.373 -0.322 0.210", "O 0.965 1.930 -2.275", "O -1.384 0.959 -2.134", "O -0.981 -1.309 -3.156", "H -1.467 1.368 2.356", "H 2.010 1.287 1.803", "H 0.690 3.103 2.707", "H 0.365 2.479 0.390", "H -0.257 -1.635 -2.567", "H 1.128 -1.865 1.899", "H -0.036 -2.408 2.868", "H -0.384 0.565 3.249", "H -0.441 1.392 -2.171", "H 1.242 1.969 -3.205", "H -1.603 0.770 -1.187", "H -1.281 0.022 -2.588", "H 1.560 1.268 -1.850", "H -1.721 -1.925 -3.031"], "saddle 3": ["F 0.693 0.909 -1.328", "Si 1.275 -0.297 -0.325", "F 1.274 -1.357 -1.603", "F 2.856 0.139 -0.400", "N 1.654 -1.819 0.801", "Si 2.554 -3.224 0.074", "O 0.775 0.514 1.078", "O -1.242 -0.688 2.071", "S -1.981 -1.071 0.725", "O -2.940 0.004 0.439", "O -2.628 -2.338 0.978", "O -0.914 -1.138 -0.293", "O -2.347 2.348 -0.482", "O -1.390 1.854 -2.784", "O -0.227 3.089 0.852", "H 2.162 -1.462 1.621", "H 3.049 -4.017 1.219", "H 1.589 -3.999 -0.723", "H 3.675 -2.693 -0.719", "H 0.325 3.729 0.372", "H -0.414 -0.132 1.829", "H 0.491 1.448 0.950", "H 0.774 -2.175 1.195", "H -1.549 2.689 0.043", "H -2.579 1.438 -0.099", "H -1.913 1.205 -3.281", "H -0.596 1.371 -2.474", "H -2.018 2.176 -1.450", "H -0.408 3.498 1.714"], "intermediate 4": ["F 1.323 1.146 -1.702", "Si 1.495 -0.211 -0.715", "F 0.729 -1.138 -1.810", "F 3.113 -0.145 -0.858", "N 1.716 -1.801 0.371", "Si 2.422 -1.614 2.033", "O 0.709 0.477 0.562", "O -2.391 -0.954 -0.322", "S -2.067 -1.573 0.975", "O -3.233 -1.996 1.721", "O -1.442 -0.411 1.874", "O -1.033 -2.595 0.834", "O -2.290 1.521 -1.077", "O -0.939 1.527 -3.225", "O -0.591 2.847 0.420", "H 0.777 -2.237 0.466", "H 3.075 -2.896 2.369", "H 3.401 -0.513 1.995", "H 1.301 -1.328 2.945", "H -0.224 3.626 -0.030", "H -0.600 -0.075 1.453", "H 0.374 1.403 0.458", "H 2.268 -2.479 -0.170", "H -1.698 2.054 -0.455", "H -2.334 0.570 -0.730", "H -1.130 0.783 -3.818", "H -0.046 1.352 -2.863", "H -1.792 1.497 -1.988", "H -0.894 3.162 1.288"], "held point 2": ["F 1.304 1.493 -1.346", "Si 0.982 0.314 -2.365", "F 0.452 1.014 -3.688", "F 2.358 -0.363 -2.758", "N 2.629 -1.020 0.467", "Si 3.082 0.167 1.629", "O -0.149 -0.679 -1.865", "O -2.393 -1.294 1.423", "S -0.991 -1.677 1.641", "O -0.810 -2.698 2.645", "O -0.258 -0.402 2.244", "O -0.308 -1.985 0.374", "O -2.996 0.819 -0.008", "O -2.838 -0.039 -2.370", "O -0.707 1.825 0.819", "H 1.714 -1.468 0.519", "H 3.066 -0.284 3.052", "H 4.472 0.581 1.308", "H 2.187 1.345 1.541", "H 0.014 1.988 0.187", "H -0.407 0.428 1.696", "H -0.198 -1.148 -0.974", "H 3.333 -1.690 0.162", "H -2.859 -0.018 0.540", "H -2.962 0.522 -1.012", "H -2.895 0.641 -3.061", "H -1.906 -0.347 -2.376", "H -2.174 1.365 0.185", "H -0.741 2.610 1.391"], "the products' complex": ["F -1.252 -3.127 0.250", "Si -1.064 -1.584 0.847", "F -0.159 -1.058 -0.448", "F -2.123 -1.837 2.116", "N 0.629 1.460 -1.563", "Si 1.436 0.161 -2.580", "O -1.047 0.257 1.412", "O 2.575 -0.764 1.306", "S 2.534 0.739 1.786", "O 1.315 1.332 1.169", "O 2.434 0.739 3.237", "O 3.748 1.325 1.251", "O 0.356 -1.914 1.764", "O -2.568 -1.065 -0.176", "O -2.234 1.112 -1.593", "H 0.829 2.408 -1.906", "H 2.197 0.908 -3.602", "H 0.360 -0.639 -3.188", "H 2.326 -0.600 -1.693", "H -1.415 0.409 2.299", "H 0.939 1.430 -0.564", "H -3.416 -1.033 0.298", "H -0.144 0.702 1.378", "H 1.687 -1.250 1.514", "H 0.211 -2.162 2.688", "H -0.410 1.358 -1.554", "H -2.483 -0.218 -0.720", "H -2.699 1.882 -1.224", "H -2.564 1.029 -2.503"], "intermediate 5": ["F 1.420 1.811 0.775", "Si 0.765 0.349 1.218", "F -0.009 -1.103 1.509", "F 1.998 -0.013 2.271", "N -0.219 1.209 2.632", "Si -1.447 0.232 3.552", "O -1.296 -1.112 -1.649", "O -0.207 2.260 -2.024", "S 0.567 1.549 -3.053", "O -0.391 0.420 -3.636", "O 1.722 0.853 -2.464", "O 0.902 2.357 -4.202", "O -0.673 0.751 0.102", "O 1.643 -0.430 -0.182", "O 0.778 -2.780 -1.013", "H 0.471 1.591 3.292", "H -2.041 1.155 4.542", "H -0.729 -0.866 4.223", "H -2.463 -0.229 2.590", "H -0.663 -1.851 -1.480", "H -2.172 -1.509 -1.774", "H 1.712 0.092 -1.040", "H -0.745 -0.184 -2.911", "H -0.513 1.454 -0.594", "H -1.055 -0.025 -0.409", "H -0.680 2.041 2.241", "H 1.367 -1.363 -0.435", "H 0.660 -3.480 -0.351", "H 1.300 -3.180 -1.728"], "intermediate 6": ["F 0.158 2.327 1.149", "Si -0.281 0.761 1.538", "F -0.555 -0.884 1.804", "F -0.933 1.186 3.024", "N 1.456 0.574 2.436", "Si 1.925 -1.047 3.089", "O -0.765 -1.600 -3.161", "O -2.035 2.460 -1.319", "S -1.273 1.894 -2.561", "O -1.926 0.604 -2.891", "O 0.126 1.674 -2.164", "O -1.434 2.888 -3.600", "O -1.764 0.948 0.653", "O 0.663 0.232 -0.013", "O 0.412 -2.265 -0.974", "H 2.180 0.902 1.785", "H 3.261 -0.878 3.706", "H 2.003 -1.990 1.960", "H 0.938 -1.433 4.111", "H -0.283 -1.879 -2.300", "H -0.102 -1.539 -3.873", "H 0.503 0.793 -0.825", "H -1.205 -0.659 -3.036", "H -1.939 1.825 -0.483", "H -2.306 0.149 0.588", "H 1.467 1.264 3.197", "H 0.564 -0.717 -0.294", "H -0.121 -2.878 -0.439", "H 1.267 -2.710 -1.107"], "saddle 4": ["F -2.366 0.950 -0.166", "Si -2.166 -0.490 0.611", "F -3.306 -1.185 -0.382", "F -3.111 -0.338 1.929", "N -0.658 0.328 1.492", "Si -0.688 2.120 1.784", "O -0.660 -0.549 -1.700", "O 3.384 -2.512 0.279", "S 2.067 -1.943 0.101", "O 1.518 -2.106 -1.249", "O 1.953 -0.546 0.557", "O 1.138 -2.782 1.080", "O -1.327 -1.945 0.754", "O 0.224 1.754 -2.186", "O 2.292 1.780 -0.788", "H 0.224 0.097 0.993", "H -0.380 2.793 0.513", "H -2.018 2.473 2.314", "H 0.363 2.383 2.790", "H -0.544 -0.158 2.392", "H -0.172 0.797 -2.035", "H 0.444 1.844 -3.130", "H 0.105 -1.172 -1.616", "H 0.181 -2.466 1.005", "H -1.760 -2.690 0.307", "H -1.239 -0.919 -2.385", "H 1.127 1.798 -1.630", "H 3.107 1.779 -1.314", "H 2.269 0.907 -0.322"], "saddle 5": ["F 0.804 1.810 1.067", "Si -0.181 0.575 1.622", "F -1.100 -0.760 2.046", "F -0.551 1.392 3.034", "N 1.340 -0.232 2.533", "Si 2.966 0.544 2.331", "O -1.381 -1.696 -3.057", "O -1.229 2.516 -1.331", "S -0.693 1.720 -2.524", "O -1.760 0.744 -2.905", "O 0.511 0.979 -2.091", "O -0.420 2.661 -3.594", "O -1.532 1.280 0.717", "O 0.385 -0.389 0.127", "O -0.939 -2.580 -0.662", "H 1.106 -0.274 3.533", "H 2.900 1.893 2.920", "H 3.300 0.543 0.897", "H 3.921 -0.300 3.083", "H -1.201 -2.077 -2.128", "H -0.602 -1.885 -3.612", "H 0.479 0.133 -0.731", "H -1.498 -0.638 -2.987", "H -1.384 1.897 -0.334", "H -2.342 0.748 0.688", "H 1.399 -1.217 2.246", "H -0.116 -1.222 -0.089", "H -1.763 -2.763 -0.178", "H -0.421 -3.401 -0.620"]}, "notes_on_the_results": {"doubts": ["The highest point of the climb is held point 2, and no saddle, so the barrier is only a rough one."]}, "run_times": ["search by a learned potential (OrbMol-v2) plus a model of solvation (29 atoms): 840 s on 32 vCPUs (AMD EPYC).", "convergence of saddles, with the descents to their ends, by B3LYP-D4 in C-PCM water, in PySCF, 14 runs (29 atoms): 480 to 1,454 s each on 16 vCPUs (AMD EPYC, Intel Xeon).", "relaxation of the lowest candidates by B3LYP-D4 in C-PCM water, in PySCF, 14 runs (29 atoms): 56 to 751 s each on 16 vCPUs (AMD EPYC, Intel Xeon).", "vibrations by B3LYP-D4 in C-PCM water, in PySCF, 22 runs (29 atoms): 686 to 1,241 s each on 32 vCPUs (AMD EPYC, Intel Xeon).", "def2-TZVPD single points in PySCF, in four functionals in SMD water, and in ωB97M-V also in C-PCM and a vacuum, 23 runs (29 atoms): 744 to 1,377 s each on 8 vCPUs (AMD EPYC, Intel Xeon).", "search by a learned potential (OrbMol-v2) plus a model of solvation, 7 runs (19 to 29 atoms): 302 to 1,279 s each on 16 vCPUs (AMD EPYC, Intel Xeon).", "relaxed scan of a bond by B3LYP-D4 in C-PCM water, in PySCF, 2 runs (29 atoms): 599 to 1,518 s each on 16 vCPUs (AMD EPYC).", "search by a learned potential (OrbMol-v2) plus a model of solvation, 4 runs (3 to 10 atoms): 10 to 213 s each on 4 vCPUs (AMD EPYC).", "relaxation of the lowest candidates by B3LYP-D4 in C-PCM water, in PySCF, 4 runs (3 to 10 atoms): 16 to 163 s each on 4 vCPUs (AMD EPYC).", "vibrations by B3LYP-D4 in C-PCM water, in PySCF, 4 runs (3 to 10 atoms): 7 to 110 s each on 4 vCPUs (AMD EPYC).", "relaxation of the lowest candidates by B3LYP-D4 in C-PCM water, in PySCF, 5 runs (19 atoms): 45 to 257 s each on 8 vCPUs (AMD EPYC, Intel Xeon).", "vibrations by B3LYP-D4 in C-PCM water, in PySCF, 2 runs (19 atoms): 285 to 289 s each on 16 vCPUs (AMD EPYC).", "def2-TZVPD single points in PySCF, in four functionals in SMD water, and in ωB97M-V also in C-PCM and a vacuum, 6 runs (3 to 19 atoms): 18 to 409 s each on 4 vCPUs (AMD EPYC, Intel Xeon)."]}